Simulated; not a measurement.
{"formula": "KPb2Cl5", "space_group": "Pbam", "property": "the electronic and static permittivities, Born charges and optical vibrations at Γ", "method": {"name": "the dielectric response, starting from the crystal as relaxed in RPBE", "program": "our DFT code", "run_in": "RPBE", "as_run": ["Our DFT code calculated the response to a field and the vibrations at Γ by perturbation theory in RPBE, for the relaxed crystal."], "by_quantity": ["birefringence: RPBE, of the electrons alone, at long wavelengths; in size", "refractive index: RPBE, of the electrons alone, at long wavelengths"], "in_general": "Perturbation theory gives the electronic permittivity and, except in most magnets, the Born charges. Where it can't take the ground state's functional, another stands in. Harmonic vibrations give the ions' part. Against measurements, r²SCAN's electronic permittivity was typically 5% off (HSE06's 2%), at worst 31% high or 66% low, and the top frequency 3%. Across 120 crystals, r²SCAN's static permittivity was typically 4% off below 20, and 21% above. Our DFT code gives the electrons' response and force constants. A repeat uses VASP. Our own scripts take slopes where runs give only forces or Berry phases, impose symmetry and sum rules, find the modes, and apply Gonze and Lee's formulas."}, "notes": ["Our DFT code calculated the response to a field and the vibrations at Γ by perturbation theory in RPBE, for the relaxed crystal."], "caution": "Some of these results are doubtful; see the notes after them.", "values": {"electronic_permittivity": 3.13, "static_permittivity": 18.7, "refractive_index": 1.769, "birefringence": 0.141, "lowest_optical_vibration_at_Γ_in_cm⁻¹": 11, "highest_vibration_at_Γ_without_the_longitudinal_shift_in_cm⁻¹": 211, "highest_vibration_at_Γ_with_the_longitudinal_shift_in_cm⁻¹": 213}, "structure": {"cell": {"a": 10.279, "b": 12.828, "c": 8.943}, "sites": [["K", "4g", 0.1159, 0.3282, 0], ["Pb", "4e", 0, 0, 0.2371], ["Pb", "4h", 0.0796, 0.6592, 0.5], ["Cl", "4f", 0, 0.5, 0.2831], ["Cl", "4g", 0.1696, 0.0607, 0], ["Cl", "4h", 0.163, 0.1, 0.5], ["Cl", "8i", 0.1225, 0.7941, 0.2343]], "relaxed_in": "RPBE", "starting_structure": "a measured one from the Crystallography Open Database"}, "notes_on_the_results": {"notes": ["Electronic permittivity ε∞, with the ions held: 2.85 along a, 3.34 along b and 3.20 along c, with a mean of 3.13. Well below the gap and above the vibrations, the mean gives a refractive index of 1.769, and the birefringence is 0.141.", "Born charges in e, as means over directions, with their range over an element's sites: K +1.30, Pb +2.90 to +3.06, Cl −1.51 to −1.36.", "Static permittivity, with the ions free and the cell held: 9.53 along a, 30.3 along b and 16.4 along c, with a mean of 18.7. Of the 15.6 that the ions add to the mean, 6.10 comes from the vibration at 63 cm⁻¹ (kinetic energy 54% Cl, 35% K and 11% Pb) and 1.93 from that at 65 cm⁻¹ (72% K and 25% Cl). The lowest vibration that adds 0.1 or more is at 41 cm⁻¹ (40% Pb, 37% Cl and 23% K), and adds 0.21. The polar vibrations' mean frequency, weighted by what each adds and taken over inverse squares, is 62 cm⁻¹. That leaves out those under 28 cm⁻¹, which together add only 0.02.", "Optical vibrations at Γ, without the longitudinal shift, run from 11 to 211 cm⁻¹, and number 93. The lowest one's kinetic energy is 50% Cl and 45% Pb, and the highest one's 91% Cl. With the field that a long polar wave brings, the highest frequency in any direction is 213 cm⁻¹.", "The lowest frequency is too near zero to tell whether the crystal would distort, since for such a vibration a real one under 20 cm⁻¹ can't be told from an imaginary one."], "on_the_method": {"caveats": ["The lowest frequency is too near zero to tell whether the crystal would distort, since for such a vibration a real one under 20 cm⁻¹ can't be told from an imaginary one."]}}, "run_times": {"this_calculation": ["Our DFT code, RPBE DFPT Γ-point phonons, permittivity and Born charges with their ground state (32 atoms, 8 k-points, 48-point k-mesh for the field's response in a reduced basis): 22 min on 16 vCPUs (Intel Xeon)."]}}